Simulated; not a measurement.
{"formula": "RbNaO", "space_group": "P4/nmm", "property": "refractive index and optical absorption", "method": {"name": "r²SCAN by independent particles, moved to HSE06's gap, without excitons, local fields, phonons or spin–orbit coupling", "program": "dft", "known_error": "In our tests on 54 crystals with direct gaps over 1.2 eV, it missed the refractive index measured below the gap by 3% on average, while Abbe numbers were about a quarter too high, and absorption near the edge was often only half the measured."}, "notes": ["The onsets share the error of HSE06's gap. In our tests on 150 semiconductors to which it gave 1 to 4 eV, HSE06 missed the measured gap by 0.3 eV on average, and was up to about 1 eV too narrow in ionic ones.", "The remaining notes are on the crystal's structure and ground state.", "The gap in r²SCAN is typically 20 to 30% too narrow, by our tests."], "caution": "The crystal's structure or ground state is in some doubt; see the notes after the results.", "values": {"refractive_index_at_long_wavelengths": 1.73, "electronic_permittivity": 3.0, "refractive_index_at_589_nm": 1.77, "refractive_index_at_589_nm_by_polarisation": {"across c": 1.77, "along c": 1.79}, "birefringence_at_long_wavelengths": 0.024, "birefringence_at_589_nm": 0.025, "abbe_number": 23, "onset_of_direct_absorption_at_1_per_μm_eV": 3.81, "onset_above_band_gap_eV": 0.14, "onset_of_direct_absorption_at_10_per_μm_eV": 4.52, "direct_absorption_at_589_nm_per_μm": 0, "efficiency_of_an_ideal_solar_cell_0.5_μm_thick_by_direct_absorption_percent": 0.2}, "structure": {"origin_choice": 2, "cell": {"a": 4.05, "c": 6.498}, "sites": [["Rb", "2c", 0.25, 0.25, 0.357], ["Na", "2a", 0.75, 0.25, 0], ["O", "2c", 0.25, 0.25, 0.8063]], "relaxed_in": "r²SCAN", "starting_structure": "a calculated one from the Materials Project"}, "ground_state": {"method": "r²SCAN", "program": "dft", "energy_above_hull_meV_per_atom": 0, "magnetic_order": "none"}, "notes_on_the_results": {"notes": ["Every transition is moved up by 0.77 eV, which makes the least direct gap 3.80 eV, as in HSE06. The band gap in HSE06 is 3.68 eV, and without phonons nothing is absorbed between the two.", "The transition across r²SCAN's least direct gap, at Γ, is allowed: its Kane energy 2|p|²/m is 3.14 eV, as a mean over polarisations (4.7 across c and 0.00 along c). That is summed over the 2 transitions within about 0.03 eV of the lowest. Another strong transition lies only 0.15 eV higher, and isn't counted.", "Some polarisation reaches 1 per μm at 3.80 eV, and at 3.93 eV all of them do, a spread of 0.13 eV. By axis, it is first reached at 3.80 eV across c and 3.93 eV along c.", "Up to 11 eV, the mean ε₂, smoothed, has peaks of 4.1 at 6.8 eV and 3.3 at 8.3 eV.", "The remaining notes are on the crystal's structure and ground state.", "Learned potentials relaxed some other structures of this formula and put them higher, and DFT didn't calculate them, so one may still be lower."]}, "run_times": {"this_property": ["HSE06 single point with band energies (6 atoms, 108 k-points, bands at 4 k-points): 7 s on 16 vCPUs (AMD EPYC).", "r²SCAN single point with independent-particle optics, 2 runs (6 atoms, 150 k-points): 4 s (1 k-point for the optics, 12 empty bands) and 16 s (22 empty bands) on 4 vCPUs (AMD EPYC).", "Together these used 3.2 vCPU-minutes."]}}